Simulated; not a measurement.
{"property": "adsorption energy", "adsorbate": "H2O2", "adsorbate_name": "hydrogen peroxide", "adsorbate_formula": "H2O2", "surface": "bare Al(111)", "series": ["Adsorption of oxidants on bare Al(111), changing the oxidant", "Adsorption of H2O2 on the close-packed faces of bare metals, changing the metal"], "definition": "The energy of the slab with one adsorbate, less those of the relaxed clean slab and the free adsorbate, so that a negative one means binding. It has no zero-point, thermal or spin–orbit term.", "method": "Plane-wave PAW DFT, with a dipole correction and Gaussian smearing of 0.2 eV, extrapolated to none. r²SCAN+rVV10 relaxed the slabs at a cutoff of 570 eV with a shifted 2×2 mesh, and their energies are single points with a Γ-centred 3×3 mesh. rev-vdW-DF2, vdW-DF2 and RPBE each relaxed the lowest structure and its references again, with no search of its own (so a looser form may be lower in it) and with the slab scaled to its own lattice, at 510 eV (570 for vdW-DF2). The free adsorbate is in a box, at Γ with 0.01 eV of smearing. The DFT code's cutoffs are the middle of a smooth edge, and its single points have its search for lower electronic states. The slab's runs have no spin.", "slab": "The slab was cut from the bulk crystal, with 4 atomic layers. The lowest 2 are held at the bulk's places. Its cell has 64 Al, and one adsorbate on one side, which is 0.91 per nm².", "search": "The learned potential PET-MAD with D3 and another learned potential proposed poses from 208 starts and 48 further moves. DFT took a few steps in 13 trials, and went on to relax 7. The search was for the whole molecule, and didn't look for its reactions, whose products may lie much lower. Starts were put in contact, so a barrier may lie between the gas and a structure here.", "known_errors": "Against 21 measured energies of atoms, CH₃, CO and NO on late transition metals, most at a higher coverage than ours, r²SCAN+rVV10 failed our check. It missed them by 0.55 eV on average (23% of their mean), always binding too strongly, and changes between like cases by 0.14 eV (38%). The other methods' errors in the energies were 20% in rev-vdW-DF2, 8% in vdW-DF2 and 8% in RPBE. For CO and NO alone r²SCAN+rVV10's error was 51%, and it put CO on another site on 4 of 5 metals where it is measured on top. Against the RPA on its own structures, on Cu, Ru, Mo and TiN, r²SCAN+rVV10 bound molecules more strongly by 0.42 eV on average (44%, in 38 cases), and atoms and radicals by 0.45 eV (12%, in 17). rev-vdW-DF2 did so by 21% and 13%. In 70 random cases, two searches that were at least as thorough as this one differed by over 0.05 eV in five (by up to 1.2 eV, or about 50%), and in a sixth only one of them found a minimum with the molecule whole. So a lower structure is missed in a few per cent or more. In 25 cases, 1.3 to 2 times the area moved the energy by 0.02 eV on average (1%), and 0.19 at most. On ten metallic faces two more held layers moved CO's and O's energies by 0.06 eV on average (2%), and by 0.13 at most.", "outcome": "No start stayed whole when DFT relaxed it, even one that began with no bond to the surface, so there is no value for the whole adsorbate. The rest is for the lowest product of those starts or of the same at other sites, which needn't be the lowest that there is.", "energy_of_that_product_eV": {"r²SCAN+rVV10": -6.32, "rev-vdW-DF2": -6.03, "vdW-DF2": -6.11, "RPBE": -5.32}, "agreement": "The 4 functionals agree on the sign. They span 1.00 eV, or 16% of r²SCAN+rVV10's value.", "in_r²SCAN+rVV10": {"geometry": {"about": "A bond here is a distance within 0.4 Å of the sum of two covalent radii, or 0.3 Å with H.", "binding": "It is split into H2O (bonded to the surface's Al) and O (bonded to the surface's Al). Within the adsorbate 1 O–O and 1 O–H bonds opened and 1 O–H bond formed.", "bonds_to_the_surface": {"adsorbate O (which had bonds to 1 H and 1 O) to surface Al": {"ang": [1.83, 1.84, 1.85, 2.04], "bond_index_ICOBI": [0.49, 0.49, 0.47, 0.31]}}, "height_of_its_lowest_O_over_the_outermost_Al_ang": 0.79, "its_most_changed_bonds_free_and_adsorbed_ang": {"O–H": [[0.965, 0.968]]}, "largest_move_in_the_slab_but_for_H_ang": {"Al": 0.41}, "shortest_distance_to_its_periodic_images_ang": 8.85}, "rVV10's_term_within_the_whole_eV": -0.15, "bader_charges_e": {"warning": "Some basins in these runs were ill defined or lay off the nuclei, so these charges are less sure than usual.", "net_on_the_adsorbate's_atoms": -1.89, "at_its_closest_bonds_before_and_after": {"adsorbate O (which had bonds to 1 H and 1 O)": [-0.57, -1.83], "surface Al": [0.01, 0.67]}}, "dipole_of_the_free_adsorbate_debye": 1.75, "work_function_clean_and_covered_eV": [4.17, 3.43], "other_relaxed_structures": [{"binding": "It is split into 2 × OH (bonded to the surface's Al). Within the adsorbate 1 O–O bond opened.", "energy_from_the_same_zero_eV": -5.72}], "structure": {"about": "In Å, from the slab's nearest atom, with z along the outward normal.", "cell_ang": [[11.281, 0.0, 0.0], [-5.641, 9.77, 0.0], [0.0, 0.0, 24.0]], "adsorbate": ["O -1.44 -2.81 2.44", "O -1.45 -0.77 0.82", "H -0.94 -3.59 2.72", "H -1.02 -2.03 2.84"], "nearest_atoms_of_the_slab": ["Al 0.00 0.00 0.00", "Al -2.91 0.00 0.01", "Al -1.48 -2.57 0.41", "Al -0.03 -4.95 0.02", "Al -1.46 2.46 -0.09", "Al 1.39 -2.50 -0.02", "Al -4.29 -2.49 -0.07", "Al -1.47 0.79 -2.33", "Al -0.05 -1.67 -2.30", "Al -2.86 -1.65 -2.31", "Al -2.87 -4.94 -0.02"]}}, "as_the_other_functionals_relaxed_it": {"rev-vdW-DF2": {"lattice_longer_by_percent": 1.3, "bond_from_its_O_to_Al_ang": 1.86}, "vdW-DF2": {"lattice_longer_by_percent": 2.6, "bond_from_its_O_to_Al_ang": 1.86}, "RPBE": {"lattice_longer_by_percent": 1.9, "bond_from_its_O_to_Al_ang": 1.87}}, "orbital_levels_from_the_vacuum_eV": {"about": "An empty level within 1.2 eV of the vacuum is left out.", "r²SCAN+rVV10": {"free_adsorbate": {"highest_filled": -6.84}}}, "runs_below": "They are those on the slab with its adsorbate, and any that ran out of memory. The references' had like inputs, and are left out with their warnings. The first steps were stopped after six on purpose, which the DFT code can call a failure.", "run_times": ["relaxations with a learned potential, and not DFT (68 atoms): 20 s on one shared H100.", "search for poses with the learned potential PET-MAD-S 1.6.0 and D3 (68 atoms): 560 s on 16 vCPUs (Intel Xeon).", "r²SCAN+rVV10 first steps from several poses in the DFT code, 4 runs (68 atoms): 52 to 471 s each on 8 vCPUs (AMD EPYC, Intel Xeon).", "r²SCAN+rVV10 relaxation, 7 runs (68 atoms): 127 to 657 s each on 8 vCPUs (AMD EPYC, Intel Xeon).", "r²SCAN+rVV10 single point, 2 runs (68 atoms): 128 to 289 s each on 8 vCPUs (Intel Xeon).", "rev-vdW-DF2 relaxation (68 atoms): 99 s on 8 vCPUs (Intel Xeon).", "rev-vdW-DF2 single point (68 atoms): 45 s on 8 vCPUs (Intel Xeon).", "vdW-DF2 relaxation (68 atoms): 272 s on 8 vCPUs (Intel Xeon).", "vdW-DF2 single point (68 atoms): 101 s on 8 vCPUs (Intel Xeon).", "RPBE relaxation (68 atoms): 49 s on 8 vCPUs (AMD EPYC).", "RPBE single point (68 atoms): 57 s on 8 vCPUs (Intel Xeon)."]}